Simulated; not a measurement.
{"formula": "Cu2S2O7", "space_group": "C2/c", "property": "effective masses", "method": {"name": "r²SCAN without spin–orbit coupling or phonons, as the bare bands' conductivity masses, averaged over each edge's carriers at 300 K", "program": "The DFT code and BoltzTraP2 26.3.1"}, "notes": ["A carrier's mass is the harmonic mean over directions.", "The distance to the next band is the least at one k-point, among the states within 0.1 eV of the edge.", "Coordinates of k are in the reciprocal axes of the conventional cell.", "The remaining notes are on the crystal's structure and ground state.", "r²SCAN binds monovalent Cu in oxides too weakly against divalent Cu and the metal, by about 0.1 eV for each Cu atom in our test against measurement. So it makes Cu₂O unstable against CuO and Cu, though the real one is stable.", "r²SCAN puts Cu's and Ag's filled d levels too high, so such a compound's gap is typically 0.8 to 1.5 eV too narrow, and can close."], "caution": "Some of these results are doubtful; see the notes after them.", "structure": {"cell": {"a": 7.042, "b": 8.604, "c": 10.582, "beta": 111.82}, "sites": [["Cu", "8f", 0.1925, 0.0451, 0.0171], ["S", "8f", 0.2231, 0.183, 0.2984], ["O", "4e", 0, 0.2705, 0.25], ["O", "8f", 0.1453, 0.2093, 0.6052], ["O", "8f", 0.1982, 0.0311, 0.3519], ["O", "8f", 0.2358, 0.3314, 0.8262]], "relaxed_in": "r²SCAN", "starting_structure": "a calculated one from the Alexandria database"}, "values": {"electron_mass_mₑ": 0.76, "electron_masses_by_direction_mₑ": {"along c": 0.6, "along b": 0.84, "normal to the bc plane": 0.9}, "electron_density_of_states_mass_mₑ": 0.76, "effective_density_of_conduction_states_at_300_K_per_cm3": 1.7e+19, "conduction_bottom_at": "Γ", "distance_to_the_next_conduction_band_eV": 1.3, "hole_mass_mₑ": 6.9, "hole_masses_by_direction_mₑ": {"at 9° from c": 4.2, "at 9° from the normal to the bc plane": 9.0, "along b": 12}, "hole_density_of_states_mass_mₑ": 7.2, "effective_density_of_valence_states_at_300_K_per_cm3": 4.8e+20, "valence_top_at": "near k = (0, 0.81, 0)", "distance_to_the_next_valence_band_eV": 0.02}, "ground_state": {"method": "r²SCAN", "program": "dft", "energy_above_hull_meV_per_atom": 159, "magnetic_order": "none"}, "notes_on_the_results": {"notes": ["HSE06 puts the valence top at zone-boundary point k = (0, 1, 0), so the holes' masses may differ from these.", "The gap of these bands, 2.23 eV, is well under HSE06's with spin–orbit coupling, 3.76, so their edges may be other states than the real ones, or have other shapes.", "The remaining notes are on the crystal's structure and ground state.", "Another structure of this formula, one built by analogy with a form of Ag₂S₂O₇, in space group P-1, lies 12 meV per atom below the crystal."], "on_the_method": {"known_error": "We have no test on bands as narrow as its holes', whose masses depend strongly on the functional, and whose real carriers often hop as small polarons."}}, "run_times": {"this_property": ["r²SCAN single point with band energies, 5 runs (22 atoms, 45 k-points): from 13 s (bands at 57 k-points) to 32 s (bands at 320 k-points) on 16 vCPUs (AMD EPYC), summing to 1.9 min.", "r²SCAN single point with band energies (22 atoms, 45 k-points, bands at 1 k-point): 16 s on 4 vCPUs (AMD EPYC).", "BoltzTraP2, band interpolation and Boltzmann transport (22 atoms, 5 bands, 404 irreducible k-points): 8 s on 4 vCPUs (AMD EPYC).", "Together these used 32 vCPU-minutes."]}}